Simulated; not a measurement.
{"formula": "AcCuSn", "space_group": "P6_3/mmc", "property": "band gap", "method": {"name": "HSE06, without phonons or spin–orbit coupling", "program": "dft", "known_error": "In our tests HSE06 closed several narrow gaps, of up to 0.3 eV, and an optical one of 0.75 eV. A zero can also be false where the real crystal has a lower symmetry."}, "structure": {"cell": {"a": 4.625, "c": 8.869}, "sites": [["Ac", "2a", 0, 0, 0], ["Cu", "2c", "1/3", "2/3", 0.25], ["Sn", "2d", "1/3", "2/3", 0.75]], "relaxed_in": "r²SCAN", "starting_structure": "a calculated one from the Alexandria database"}, "values": {"band_gap_eV": 0.0, "band_gap_with_spin_orbit_eV": null}, "ground_state": {"method": "r²SCAN", "program": "dft", "energy_above_hull_meV_per_atom": 0, "band_gap_eV": 0.0, "band_gap_with_spin_orbit_eV": 0.0, "magnetic_order": "none"}, "notes_on_the_results": {"notes": ["HSE06 with spin–orbit coupling wasn't run, since so plain a metal would have no gap with it either."]}, "run_times": {"this_property": ["HSE06 single point with band energies (6 atoms, 108 k-points, bands at 2 k-points): 15 s on 16 vCPUs (AMD EPYC)."]}}